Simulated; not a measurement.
{"formula": "CuCrO2", "space_group": "R-3m", "property": "the optical frequencies, with the atoms that move in each", "method": {"name": "lattice dynamics at Γ, starting from the crystal as relaxed in rev-vdW-DF2", "program": "VASP 6.6.1", "run_in": "rev-vdW-DF2", "as_run": ["VASP calculated the vibrations at Γ from displacements in rev-vdW-DF2, for the relaxed crystal, in its magnetic order and averaged over that order's domains."], "in_general": "The harmonic frequencies at the zone centre of the primitive cell are calculated in the ground state's own method and magnetic order, for a metal or an insulator. They leave out the longitudinal shift, anharmonicity and the rest of the zone, so they can't show that a crystal is stable. Against 15 or more crystals' measurements, r²SCAN's and HSE06's highest frequency was typically 2 or 3% off, more if soft. Our DFT code gives the force constants, or VASP the forces on displaced atoms, from which our own scripts take them. The scripts impose the crystal's symmetry and the acoustic sum rule, and find the modes."}, "notes": ["VASP calculated the vibrations at Γ from displacements in rev-vdW-DF2, for the relaxed crystal, in its magnetic order and averaged over that order's domains."], "structure": {"cell": {"a": 2.938, "c": 17.343}, "sites": [["Cu", "3a", 0, 0, 0], ["Cr", "3b", 0, 0, 0.5], ["O", "6c", 0, 0, 0.1069]], "relaxed_in": "rev-vdW-DF2", "starting_structure": "a measured one from the Crystallography Open Database"}, "values": {"lowest_optical_vibration_at_Γ_in_cm⁻¹": 137, "highest_vibration_at_Γ_without_the_longitudinal_shift_in_cm⁻¹": 667}, "notes_on_the_results": {"notes": ["Optical vibrations at Γ in cm⁻¹, each with the element that has the largest share of its kinetic energy: 137 (×2, 56% Cu), 367 (52% Cr), 437 (×2, 100% O), 491 (×2, 67% O), 662 (100% O), 667 (78% O). In a polar crystal these are the transverse frequencies.", "Each element's frequency in cm⁻¹, if one of its atoms moved in every primitive cell, all in step, with the other atoms held, as a root mean square over sites and directions: Cu 206, Cr 314 and O 499. That leaves out the forces between an atom and its own copies, the nearest 2.9 Å away, so an atom that moved alone could be far faster. The root mean square of all the frequencies at Γ, with the three acoustic ones as zero, is 400 cm⁻¹."]}, "run_times": {"this_calculation": ["VASP, rev-vdW-DF2 forces in one displaced cell for Γ phonons, 14 runs (16 atoms, 84 k-points, spin-polarised): 4.5 to 8.7 min each on 16 vCPUs, summing to 96 min."]}}